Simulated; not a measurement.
{"formula": "La(CN2)F", "space_group": "Cmcm", "property": "dielectric response", "method": {"name": "r²SCAN perturbation theory, at 0 K", "program": "dft", "known_error": "In our tests against measurements, in r²SCAN, electronic permittivities of main-group and closed-shell compounds were typically 4% too high (65 crystals), and static ones under 20 were 4% off (85, mostly measured at room temperature)."}, "notes": ["The indices and the reflectance, at normal incidence, hold well below the gap and above the vibrations, and the polarisability is by Clausius and Mossotti's relation. A single permittivity is a mean over directions, and the single index and the reflectance follow from the mean electronic permittivity. The principal indices are listed lowest first, and the birefringence is their spread.", "Tensors have x along a and y in the plane of a and b, and a Born tensor is that of the atom at its site's listed position, with a row for each direction of the field.", "The listed frequencies are harmonic, at Γ and transverse, with each degenerate set given once. Stability away from Γ wasn't calculated.", "The remaining notes are on the crystal's structure and ground state.", "The gap in r²SCAN is typically 20 to 30% too narrow, by our tests."], "values": {"static_permittivity": 14.5, "electronic_permittivity": 4.04, "ionic_permittivity": 10.4, "refractive_index": 2.01, "principal_refractive_indices": [1.853, 1.945, 2.214], "birefringence": 0.361, "reflectance_below_the_gap": 0.113, "electronic_polarisability_Å3_per_formula_unit": 7.97, "static_permittivity_tensor": [[12.5, 0, 0], [0, 19.0, 0], [0, 0, 11.8]], "electronic_permittivity_tensor": [[3.43, 0, 0], [0, 4.9, 0], [0, 0, 3.78]], "born_charges_e": [{"site": "La", "mean": 4.26, "tensor": [[4.28, 0, 0], [0, 4.23, 0], [0, 0, 4.26]]}, {"site": "C", "mean": 1.7, "tensor": [[0, 0, 0], [0, 4.62, -1.66], [0, -1.83, 0.49]]}, {"site": "N", "mean": -2.26, "tensor": [[-1.35, 0, 0], [0, -3.51, -0.6], [0, -0.97, -1.92]]}, {"site": "F", "mean": -1.44, "tensor": [[-1.58, 0, 0], [0, -1.83, 0], [0, 0, -0.9]]}], "infrared_active_frequencies_cm-1": [164, 185, 193, 200, 253, 268, 269, 347, 657, 679, 694, 2049, 2085], "permittivity_that_each_adds": [4.33, 2.85, 2.11, 0.02, 0.13, 0.14, 0.49, 0.01, 0.05, 0.04, 0.01, 0.04, 0.2], "other_optical_frequencies_cm-1": [95, 98, 152, 200, 209, 214, 235, 305, 306, 316, 328, 656, 1334, 1336], "highest_polar_longitudinal_frequency_cm-1": 2214}, "structure": {"cell": {"a": 3.876, "b": 8.735, "c": 7.841}, "sites": [["La", "4c", 0, 0.2774, 0.25], ["C", "4a", 0, 0, 0], ["N", "8f", 0, 0.1316, 0.5525], ["F", "4c", 0, 0.5822, 0.25]], "relaxed_in": "r²SCAN", "starting_structure": "a calculated one from the Materials Project"}, "ground_state": {"method": "r²SCAN", "program": "dft", "energy_above_hull_meV_per_atom": 0, "magnetic_order": "none"}, "notes_on_the_results": {"notes": ["Of the 10.4 that the ions add to the mean permittivity, 4.33 comes from the vibration at 164 cm⁻¹ (kinetic energy 56% F, 26% La and 14% N), 2.85 from that at 185 cm⁻¹ (57% F, 26% La and 12% N) and 2.11 from that at 193 cm⁻¹ (57% F, 25% La and 13% N). The polar vibrations' mean frequency, weighted by what each adds and taken over inverse squares, is 183 cm⁻¹.", "The lowest optical vibration's kinetic energy is 99% La, and the highest one's 71% C and 29% N.", "The structure's symmetry forbids piezoelectricity."]}, "run_times": {"this_property": ["r²SCAN DFPT Γ-point phonons, permittivity and Born charges with their ground state (10 atoms, 80 k-points, 320-point k-mesh for the field's response in a reduced basis): 83 s on 16 vCPUs (AMD EPYC)."]}}